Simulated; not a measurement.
{"property": "XPS core-level shifts at a defect", "host": "monoclinic ZrO₂", "formula": "ZrO2", "space_group": "P2_1/c", "defect": "Cl on a site of O next to Nb on a site of Zr", "symbol": "Cl_O–Nb_Zr(-2)", "charge": -2, "series": ["Core-level shifts of Cl in monoclinic ZrO₂", "Core-level shifts of Nb in monoclinic ZrO₂", "Core-level shifts of the host's atoms around a guest on a site of O next to Nb on a site of Zr in monoclinic ZrO₂"], "method": "Every value is calculated by DFT, and not measured, in the plane-wave PAW program VASP 6.6.1. The cell has 144 sites, on a lattice from r²SCAN in our DFT code, with one mean-value k-point, a cutoff of 410 eV and the PAW files Cl_GW, Nb_sv, O and Zr_sv. The start is the lowest state of this charge in an earlier search of many sites, shapes and spins, in r²SCAN and HSE06. Its relaxation is in the meta-GGA r²SCAN, as a closed shell. That state's bonds, charges and core levels are used to choose at most three atoms, within 5.5 Å of the defect. On that structure, r²SCAN, the screened hybrid HSE06 and the GGA PBEsol give each one's binding energy as the difference of two total energies (ΔSCF), without and with a whole core hole. Its electron leaves the cell, the valence electrons relax, and the atoms and the other core electrons are held. The hole has no spin, and there is no spin–orbit coupling. Such an energy holds a constant of the PAW file, so only its shift is given, from a reference in the same supercell. Our own code aligns each cell with the perfect one by its far atoms' core levels, and takes out the potential of a charged defect's images, as Kumagai and Oba's point charges (Phys. Rev. B 89, 195205) in the crystal's calculated static permittivity. Bader charges are from critic2, with the smooth valence density summed in the whole density's basins, so they can differ from all-electron ones. The warm-ups start from neutral atoms' density, which in a charged cell draws a harmless warning from VASP's mixer (BRMIX).", "definitions": "A positive shift is to a higher binding energy. It's that between two peaks of one sample, with one Fermi level, in the limit of few defects. A defect that moves the Fermi level also moves all the peaks together, which isn't counted. A charged defect's own potential is counted, with no screening by free carriers or by a nearby defect of the other sign. The initial-state part is from the Kohn–Sham core level in the ground state, and the screening part is the rest, which is negative where the electrons screen the hole better than at the reference. The final state is the one that an SCF with a closed shell reached, and there are no satellites, widths or intensities. Few atoms lie beside a dilute defect, so a shift doesn't show that its peak could be seen. A small v is a vacancy.", "lab_check": "This method missed its lab check, whose mark was a mean miss of 25%. On 36 shifts of a host's atom with one or two known bonds changed, r²SCAN's mean miss was 0.63 eV, or 56% of the measured shifts' mean size (59% in HSE06 and 52% in PBEsol). Of the 34 that were measured at 0.3 eV or more, it gave 33 the right sign and 1 almost no shift, but it gave the smaller shift of Si–H in silicon the wrong sign. All are lines of O, C, Si, Ge or As, so no metal's line was checked, and none was measured at a lone defect in a bulk crystal. They are of the same bond at a surface, at an interface or in a film, where its strain, screening and charge differ. Our shift was too large in 13 of the 14 where our defect was charged (mostly O–H), and too small in 15 of the 22 where it was neutral. On 6 shifts between two forms of a guest, mostly in heavily doped or implanted samples, r²SCAN's mean miss was 2.55 eV (89%), with every sign right. Most of that miss is from two shifts in SiO₂ between forms of opposite charge, which it made about 2.5 times too large.", "known_error": "In our tests in r²SCAN, a cell about twice as large moved 35 shifts at 16 charged defects by a mean 0.02 eV (1.5% of their mean size) and at most 0.08, and 12 shifts at 6 neutral ones by a mean 0.04 eV (6%) and at most 0.15, at a deep defect in silicon. A cutoff of 600 eV with harder PAW files for the light elements moved 20 shifts by a mean 0.01 eV (0.7%). Like atoms' core levels in the perfect cells differ by up to 0.04 eV, and mostly by under 0.01, so a shift of under 0.1 eV means little. Searching 61 defects again, with three times the random moves, found a lower state at 7 of their 183 stable charges (4%).", "lines": [{"line": "Cl 2p", "atom": "Cl1", "which": "the defect's own Cl", "neighbours_in_r²SCAN": "3 Zr at 2.45 to 3.27 Å, 1 Nb at 2.46 Å and 8 O at 2.67 to 3.14 Å", "Bader_charge_in_r²SCAN_e": -0.7, "against": "the line of Cl_O(+1) in the same crystal", "shift_eV": {"r²SCAN": -0.95, "HSE06": -1.03, "PBEsol": -0.86}, "agreement_between_methods": "The three methods agree on the sign. They span 0.17 eV, or 18% of their mean size.", "parts_in_r²SCAN_eV": {"initial_state": -0.82, "screening": -0.13}, "alignment_and_images_included_in_r²SCAN_eV": -0.46, "reference_sites_in_r²SCAN": [{"neighbours": "5 Zr at 2.43 to 3.29 Å and 9 O at 2.64 to 3.04 Å", "Bader_charge_e": -0.68}]}, {"line": "Nb 3d", "atom": "Nb2", "which": "the defect's own Nb", "neighbours_in_r²SCAN": "5 O at 2.03 to 2.25 Å, 1 Cl at 2.46 Å and 1 Zr at 2.74 Å", "Bader_charge_in_r²SCAN_e": 1.62, "against": "the line of Nb_Zr(+1) in the same crystal", "shift_eV": {"r²SCAN": -4.86, "HSE06": -5.63, "PBEsol": -4.24}, "agreement_between_methods": "The three methods agree on the sign. They span 1.39 eV, or 28% of their mean size.", "parts_in_r²SCAN_eV": {"initial_state": -4.08, "screening": -0.78}, "alignment_and_images_included_in_r²SCAN_eV": -0.39, "reference_sites_in_r²SCAN": [{"neighbours": "7 O at 1.92 to 2.26 Å", "Bader_charge_e": 2.83}]}, {"line": "O 1s", "atom": "O6", "which": "the O whose bonds the defect changes most, or one of several such, which is on or near a site of its own, 2.2 Å from the nearest part of the defect", "neighbours_in_r²SCAN": "3 Zr at 2.04 to 2.28 Å and 1 Nb at 2.23 Å", "Bader_charge_in_r²SCAN_e": -1.33, "against": "the line of O on the same kind of site in the perfect crystal", "shift_eV": {"r²SCAN": -0.75, "HSE06": -0.83, "PBEsol": -0.62}, "shift_from_the_mean_line_of_all_its_sites_eV": {"r²SCAN": -0.53, "HSE06": -0.58, "PBEsol": -0.4}, "agreement_between_methods": "The three methods agree on the sign. They span 0.21 eV, or 29% of their mean size.", "parts_in_r²SCAN_eV": {"initial_state": -0.54, "screening": -0.21}, "alignment_and_images_included_in_r²SCAN_eV": -0.22, "reference_sites_in_r²SCAN": [{"is_this_atom's": true, "share": 0.5, "neighbours": "4 Zr at 2.15 to 2.27 Å", "Bader_charge_e": -1.36, "shift_from_the_mean_eV": 0.22}, {"share": 0.5, "neighbours": "3 Zr at 2.05 to 2.16 Å", "Bader_charge_e": -1.3, "shift_from_the_mean_eV": -0.22}]}], "structure_in_r²SCAN": {"shape": "One Cl lies 0.59 Å from a 3-fold site of O, with 2 Zr at 2.45 to 2.66 Å, 1 Nb at 2.46 Å and 8 O at 2.67 to 3.14 Å. One Nb lies 0.67 Å from a 7-fold site of Zr, with 5 O at 2.03 to 2.25 Å, 1 Cl at 2.46 Å and 1 Zr at 2.74 Å. Those two atoms are 2.46 Å apart. The site of O that holds Cl is of kind 2 of 2, which has 3 Zr at 2.05 to 2.16 Å in the perfect crystal.", "largest_force_eV_per_Å": 0.02, "triplet_above_the_closed_shell_at_this_structure_and_k_point_eV": 0.45, "nearest_and_most_shifted_atoms": {"columns": "atom, x, y and z (Å from the defect's middle), Bader charge (e), and initial-state shift (eV; Cl 2p, Nb 3d, O 1s and Zr 3d) from its own site in the perfect crystal, or for one of the defect's own atoms from its reference", "rows": ["Cl1 1.025 0.609 -0.309 -0.70 -0.82", "Nb2 -1.025 -0.608 0.310 +1.62 -4.08", "O3 0.231 -0.909 1.881 -1.25 -0.15", "O4 0.366 -1.947 -0.690 -1.27 -0.50", "O5 -1.778 1.287 1.100 -1.36 -0.12", "O6 -2.880 -1.536 1.116 -1.33 -0.54", "O7 -1.891 -1.219 -1.680 -1.36 -0.31", "Zr8 2.342 2.653 -0.616 +2.59 -0.07", "Zr9 1.868 0.220 2.183 +2.60 -0.31", "Zr10 -1.205 -2.298 2.458 +2.27 -1.60", "O11 1.599 2.013 -2.634 -1.31 -0.38", "O12 3.296 1.441 1.089 -1.37 -0.09", "O13 -1.446 1.432 -1.630 -1.31 -0.76", "O14 2.902 -1.309 0.917 -1.36 -0.22", "O15 0.511 3.516 -0.794 -1.31 -0.12", "Zr16 -2.932 -2.778 -0.497 +2.50 -1.06", "Zr17 -3.388 0.222 2.142 +2.54 -0.83", "O18 -1.777 -3.958 1.114 -1.36 -0.55", "O19 -2.762 -1.207 3.648 -1.36 -0.48"]}, "references": {"Cl_O(+1)": "One Cl lies 0.68 Å from a 3-fold site of O, with 3 Zr at 2.43 to 2.63 Å and 9 O at 2.64 to 3.04 Å. The site of O that holds Cl is of kind 2 of 2, which has 3 Zr at 2.05 to 2.16 Å in the perfect crystal.", "Nb_Zr(+1)": "One Nb lies on a 7-fold site of Zr, with 7 O at 1.92 to 2.26 Å."}, "primitive_cell_Å": ["5.1534 0.0000 -0.0098", "0.0000 5.2249 0.0000", "-0.8617 0.0000 5.2606"], "supercell_matrix": [[-1, -2, -1], [1, -2, 1], [-2, 1, 1]], "nearest_image_Å": 12.5}, "run_times": ["r²SCAN relaxation in VASP, with core levels and a triplet's single point, 3 runs (144 atoms): 1,502 to 2,804 s each on 16 vCPUs (AMD EPYC, Intel Xeon).", "r²SCAN relaxation of the perfect cell in VASP, with core levels and Bader charges (144 atoms): 405 s on 16 vCPUs (AMD EPYC).", "r²SCAN single point in VASP, and its Bader charges in critic2, 4 runs (144 atoms): 184 to 341 s each on 16 vCPUs (AMD EPYC, Intel Xeon).", "r²SCAN single points without a core hole and with each, in VASP, from a semilocal warm-up, 4 runs (144 atoms): 319 to 1,109 s each on 16 vCPUs (AMD EPYC, Intel Xeon).", "HSE06 single point without a core hole, in VASP, from a semilocal warm-up, 4 runs (144 atoms): 642 to 1,351 s each on 16 vCPUs (AMD EPYC, Intel Xeon).", "HSE06 single point with a core hole, in VASP, from a semilocal warm-up, 7 runs (144 atoms): 1,106 to 1,663 s each on 16 vCPUs (AMD EPYC, Intel Xeon).", "PBEsol single points without a core hole and with each, in VASP, from a semilocal warm-up, 4 runs (144 atoms): 167 to 523 s each on 16 vCPUs (AMD EPYC, Intel Xeon).", "PBEsol single point without a core hole, in VASP, from a semilocal warm-up (144 atoms): 140 s on 16 vCPUs (AMD EPYC)."]}